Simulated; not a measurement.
{"formula": "Li7Ba2", "space_group": "R-3m", "property": "orbital make-up of the electronic states", "method": {"name": "r²SCAN, with Löwdin's projections of the states", "program": "our DFT code", "known_error": "In our tests on 61 crystals, our DFT code and VASP agreed within 0.05 eV on a centre and 1 point on a share nine times in ten, but another choice of orbitals often changes a share by 10 to 60% of itself, and typically moves a centre by 0.1 eV, or by 0.3 for an early metal's d and 0.7 for a metal's p."}, "notes": ["Our DFT code projects the states on free atoms' orbitals, made orthogonal by Löwdin's method, and our own script averages over energy, so counts and shares are approximate.", "A shell's centre is the mean energy of the middle 80% of its filled states, over all its element's atoms, and its marks are the means around their 10% and 90% points. Its count includes its share of the bonds, so a formally empty shell has one too.", "Energies are from the Fermi level, and states are counted down to −17 eV. A shell may have gaps between its marks, so its centre is a mean and needn't be a level. Weight in a distant band can pull a mark far out, and the centre too.", "Densities of states are of both spins, and are converged to about 5%, except beside narrow peaks and in dips. Those at the Fermi level are averaged over about 0.1 eV, so beside a steep edge they take in its tail.", "The empty d shell of Ba is projected on for the shares, and not for the counts.", "The d shell of Ba is wide enough to take in part of the neighbours' states, so its weight at the Fermi level can be too high.", "These states are calculated without spin–orbit coupling, which would split Ba 5p."], "caution": "Some of these results are doubtful; see the notes after them.", "values": {"filled_shells": {"Ba 5p": {"electrons_per_atom": 6.0, "centre_eV": -14.67, "lower_mark_eV": -14.8, "upper_mark_eV": -14.5}}, "states_at_the_fermi_level_per_eV_per_atom": 0.65, "mean_states_per_eV_per_atom_in_ranges_from_the_fermi_level": {"−1.5 to 0 eV": 0.5, "−0.3 to 0 eV": 0.62, "0 to 0.3 eV": 0.86, "0 to 1.5 eV": 0.9}, "shares_at_the_fermi_level_percent": {"Ba 5d": 47, "the rest": 53}, "states_at_the_fermi_level_per_eV_per_atom_of_its_element": {"Ba 5d": 1.38}}, "structure": {"cell": {"a": 6.606, "c": 45.224}, "sites": [["Li", "3a", 0, 0, 0], ["Li", "6c", 0, 0, 0.1137], ["Li", "6c", 0, 0, 0.2211], ["Li", "9d", 0.5, 0, 0.5], ["Li", "18h", 0.164, 0.836, 0.9404], ["Ba", "6c", 0, 0, 0.3499], ["Ba", "6c", 0, 0, 0.448]], "relaxed_in": "r²SCAN", "starting_structure": "a calculated one from the Alexandria database"}, "ground_state": {"method": "r²SCAN", "program": "our DFT code", "energy_above_hull_meV_per_atom": 11, "magnetic_order": "none"}, "notes_on_the_results": {"notes": ["Within 1.5 eV of the Fermi level the density of states, per eV and atom and averaged over about 0.1 eV, is highest (1.19) at +1.20 eV. It stays above half of that from −0.03 to +1.43 eV. Within 1.5 eV of the Fermi level it is lowest (0.36) at the lower end of that range.", "The rest of the states lies in shells that aren't named, such as most elements' outer s, or in no orbital, as between the atoms. At the Fermi level it is so large that the named shells are a poor description. Most metals' empty p shells aren't projected on, so their neighbours' counts and shares take in part of that weight."]}, "run_times": {"this_property": ["Our DFT code, r²SCAN single point with density of states, 2 runs (18 atoms, 6×6×6 k-mesh, 12×12×12 k-mesh for the density of states): 71 to 72 s each on 16 vCPUs (Intel Xeon).", "Of these, the runs added for the analysis of the shells (methods run: r²SCAN) used 19 vCPU-minutes.", "Of these, the runs added for the analysis of the Fermi level (methods run: r²SCAN) used 19 vCPU-minutes.", "A calculation may also rest on runs that weren't added for it."]}}